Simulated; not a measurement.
{"formula": "K3Dy2YTe6", "space_group": "C2/m", "property": "band gap", "method": {"name": "HSE06, without phonons or spin–orbit coupling, but for the values that name the coupling", "program": "our DFT code", "known_error": "In our tests on six semiconductors with 4f electrons in the core, HSE06's gap was narrower than the measured one, mostly an edge of absorption, by 0.35 eV on average and by up to 0.6."}, "notes": ["HSE06's band edges were sought on its k-mesh, at points where the ground state's bands lie at or near their edges, and where its own levels pointed to a narrower gap. So a place that symmetry doesn't fix is usually taken from those bands, and is only rough.", "Real 4f levels can lie within the gap, and absorb light below it.", "Coordinates of k are in the reciprocal axes of the conventional cell.", "The remaining notes are on the crystal's structure and ground state.", "Dy is calculated as trivalent, with its 4f electrons held in the core, so their moment and levels are left out. Its PAW file is pslibrary's, regenerated with an added f projector that was set by agreement with VASP.", "The ground state's values with spin–orbit coupling are our DFT code's without it, plus the changes that VASP finds in r²SCAN, since our DFT code can't add it with our PAW files that hold 4f electrons in the core."], "caution": "The crystal's structure or ground state is in some doubt; see the notes after the results.", "values": {"band_gap_eV": 1.93, "gap_type": "indirect", "valence_top_at": "Γ", "conduction_bottom_at": "zone-boundary point k = (0.5, 0.5, −0.5)", "least_direct_gap_eV": 2.62, "least_direct_gap_at": "near k = (0, 0.84, 0)", "band_gap_with_spin_orbit_eV": 1.63, "least_direct_gap_with_spin_orbit_eV": 2.49}, "structure": {"cell": {"a": 7.717, "b": 13.366, "c": 8.498, "beta": 107.62}, "sites": [["K", "2a", 0, 0, 0], ["K", "4g", 0, 0.3335, 0], ["Dy", "4h", 0, 0.1667, 0.5], ["Y", "2d", 0, 0.5, 0.5], ["Te", "4i", 0.2365, 0, 0.7115], ["Te", "8j", 0.2375, 0.333, 0.7116]], "relaxed_in": "r²SCAN+rVV10", "starting_structure": "a calculated one from the Alexandria database"}, "ground_state": {"method": "r²SCAN+rVV10", "program": "our DFT code", "energy_above_hull_meV_per_atom": 0, "band_gap_eV": 1.56, "band_gap_with_spin_orbit_eV": 1.27, "magnetic_order_without_4f_moments": "none"}, "notes_on_the_results": {"notes": ["The gap with spin–orbit coupling is HSE06's, less the 0.30 eV that the coupling takes from the gap in VASP's r²SCAN on this structure. That is only an estimate, and may be too wide, since VASP's band edges weren't searched for. The least direct gap with it is estimated in the same way. The coupling can't be added in our DFT code, since our PAW files with 4f electrons in the core are only scalar-relativistic.", "The remaining notes are on the crystal's structure and ground state.", "The ground state's band edges weren't searched for again with spin–orbit coupling, so its gap with that may be too wide."]}, "run_times": {"this_property": ["Our DFT code, HSE06 single point with band energies (12 atoms, 3×3×3 k-mesh, bands at 8 k-points): 5.9 min on 16 vCPUs (Intel Xeon)."]}}